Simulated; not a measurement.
{"formula": "BiAuS2", "space_group": "P1", "property": "band gap", "method": {"name": "HSE06, without phonons or spin–orbit coupling, but for the values that name the coupling", "program": "dft", "known_error": "In our tests on 56 compounds of Tl, Pb or Bi, HSE06 without spin–orbit coupling missed the measured gap by 0.5 eV on average, and was usually too wide."}, "notes": ["HSE06's band edges were sought on its k-mesh, at points where the ground state's bands lie at or near their edges, and where its own levels pointed to a narrower gap. So a place that symmetry doesn't fix is usually taken from those bands, and is only rough.", "The change that spin–orbit coupling makes to the gap is from HSE06 made self-consistent with it.", "In our tests on 16 gaps under 4 eV, HSE06 with the coupling was 0.2 eV narrower than measured on average, and it can be 1 eV narrower in an ionic crystal.", "Coordinates of k are in the reciprocal axes of the conventional cell.", "The remaining notes are on the crystal's structure and ground state.", "The ground state's two gaps alone don't show whether spin–orbit coupling has inverted the bands."], "caution": "The crystal's structure or ground state is in some doubt; see the notes after the results.", "structure": {"cell": {"a": 4.075, "b": 6.488, "c": 8.155, "alpha": 81.27, "beta": 76.55, "gamma": 88.7}, "sites": [["Bi", "1a", 0, 0, 0], ["Bi", "1a", 0.2358, 0.8245, 0.4938], ["Au", "1a", 0.4454, 0.6381, 0.832], ["Au", "1a", 0.8789, 0.5238, 0.1476], ["S", "1a", 0.399, 0.0976, 0.2182], ["S", "1a", 0.6474, 0.9846, 0.7462], ["S", "1a", 0.7786, 0.5762, 0.4246], ["S", "1a", 0.9816, 0.4106, 0.8818]], "relaxed_in": "r²SCAN+rVV10", "starting_structure": "a calculated one from the Alexandria database"}, "values": {"band_gap_eV": 1.35, "gap_type": "indirect", "valence_top_at": "near k = (0.06, 0.13, 0.26)", "conduction_bottom_at": "zone-boundary point k = (0, 0, 0.5)", "least_direct_gap_eV": 1.43, "least_direct_gap_at": "zone-boundary point k = (0, 0, 0.5)", "band_gap_with_spin_orbit_eV": 0.81, "least_direct_gap_with_spin_orbit_eV": 1.05}, "ground_state": {"method": "r²SCAN+rVV10", "program": "dft", "energy_above_hull_meV_per_atom": 99, "band_gap_eV": 1.01, "band_gap_with_spin_orbit_eV": 0.51, "magnetic_order": "none"}, "notes_on_the_results": {"notes": ["At their nearest, the two edges' k-points lie 0.28 Å⁻¹ apart.", "The remaining notes are on the crystal's structure and ground state.", "Another structure of this formula, one built by analogy with a form of AgBiS₂, in space group P3_221, lies 43 meV per atom below the crystal."]}, "run_times": {"this_property": ["HSE06 single point with band energies, 3 runs (8 atoms, bands at 7 k-points): from 11 s (30 k-points) to 45 s (54 k-points) on 16 vCPUs, summing to 1.7 min.", "HSE06+SOC single point with band energies (8 atoms, 54 k-points, bands at 4 k-points): 5.7 min on 16 vCPUs (Intel Xeon).", "Together these used 2.0 vCPU-hours."]}}